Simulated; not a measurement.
{"formula": "Cs5BaTaP4", "space_group": "Cc", "property": "Bader charges", "method": {"name": "r²SCAN+rVV10, with Bader's analysis of the density", "program": "our DFT code", "known_error": "In our tests on over 100 crystals, our DFT code's and VASP's mean charges of an element differed by 0.01 e in the median, and by about 0.3 e at most, in perchlorates, where our DFT code's match a calculation with all the electrons."}, "notes": ["A Bader charge is not an oxidation state: in a salt it's usually smaller, and in an alloy it also counts how the atoms share the space.", "Our own script averages the atoms' charges, and gives any maximum of the density on a bond between two like atoms of a non-metal or metalloid to those atoms.", "The values leave out spin–orbit coupling."], "caution": "The crystal's structure or ground state is in some doubt; see the notes after the results.", "structure": {"cell": {"a": 10.712, "b": 18.847, "c": 8.224, "beta": 94.66}, "sites": [["Cs", "4a", 0, 0.0309, 0], ["Cs", "4a", 0.0081, 0.3643, 0.3086], ["Cs", "4a", 0.2283, 0.429, 0.758], ["Cs", "4a", 0.2961, 0.0676, 0.3458], ["Cs", "4a", 0.3021, 0.2685, 0.4954], ["Ba", "4a", 0.201, 0.2341, 1.0056], ["Ta", "4a", 0.0045, 0.1714, 0.5978], ["P", "4a", -0.0023, 0.2913, 0.6995], ["P", "4a", 0.0221, 0.1739, 0.3083], ["P", "4a", 0.1854, 0.1128, 0.7262], ["P", "4a", 0.3126, 0.3867, 0.1546]], "relaxed_in": "r²SCAN+rVV10", "starting_structure": "a calculated one from the Open Quantum Materials Database"}, "values": {"mean_charges_e": {"Cs": 0.69, "Ba": 1.36, "Ta": 1.56, "P": -1.6}, "mean_basin_volumes_Å3": {"Cs": 39.3, "Ba": 30.8, "Ta": 16.6, "P": 40.2}}, "ground_state": {"method": "r²SCAN+rVV10", "program": "our DFT code", "energy_above_hull_meV_per_atom": 0, "magnetic_order": "none"}, "notes_on_the_results": {"notes": ["The basins leave out 2% of the cell, where the density is under 0.001 electrons per bohr³.", "The remaining notes are on the crystal's structure and ground state.", "At its size, the gap in r²SCAN+rVV10 is typically 20 to 40% too narrow, by our tests, and can be under half the real one."]}, "run_times": {"this_property": ["Our DFT code, r²SCAN+rVV10 single point with Bader charges (22 atoms, 48 k-points): 28 s on 16 vCPUs (AMD EPYC)."]}}